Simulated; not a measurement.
{"formula": "CsErZnSe3", "space_group": "Cmcm", "property": "an insulator's quasiparticle gap, as photoemission measures it", "method": {"name": "G₀W₀, starting from the crystal as relaxed in r²SCAN+rVV10", "program": "dft", "settings": {"start": "PBE"}, "as_run": ["G₀W₀ from PBE, by the DFT code, on the structure that r²SCAN+rVV10 relaxed in the DFT code, with the screening's full dependence on frequency and without spin–orbit coupling or phonons."], "by_quantity": ["band gap, least direct gap: G₀W₀ from PBE"], "in_general": "One step of many-body perturbation theory corrects a starting functional's band edges for screened exchange and correlation. Excitons, phonons and spin–orbit coupling, which usually lower absorption edges, are left out. Started from r²SCAN it averaged 0.1 eV above 24 simple solids' measured gaps, and started from HSE06 0.3, scattering by 0.2. From r²SCAN, shallow filled d levels left gaps too narrow, by 1.4 eV in CuCl and 0.5 in ZnO, probably partly because our basis is incomplete. The DFT code calculates the quasiparticle levels. Our own scripts extrapolate them in plane waves and k-points, interpolate the corrections onto the crystal's denser bands, and for heavy atoms may estimate spin–orbit coupling from its effect in r²SCAN.", "caveats": ["One step of GW depends on its start. From PBE it usually leaves gaps too narrow, most with shallow filled d levels, or where it more than doubles PBE's gap.", "Our PAW files hold the 4f electrons of Er in the core, as those of a trivalent ion, so its 4f moments and levels are left out unless a method treats that shell by name."]}, "notes": ["G₀W₀ from PBE, by the DFT code, on the structure that r²SCAN+rVV10 relaxed in the DFT code, with the screening's full dependence on frequency and without spin–orbit coupling or phonons.", "The 4f electrons of Er are held in the core, so this is the gap between the other bands, and any 4f level inside it is missed. There is no harder PAW file with that core, so every run has the usual one for Er."], "values": {"band_gap_by_G₀W₀_from_PBE_in_eV": 3.62, "least_direct_gap_by_G₀W₀_from_PBE_in_eV": 3.62, "excess_of_the_least_direct_gap_over_the_band_gap_by_G₀W₀_from_PBE_in_eV": 0}, "structure": {"cell": {"a": 4.092, "b": 15.799, "c": 10.8}, "sites": [["Cs", "4c", 0, 0.2587, 0.25], ["Er", "4a", 0, 0, 0], ["Zn", "4c", 0, 0.5407, 0.25], ["Se", "4c", 0, 0.946, 0.25], ["Se", "8f", 0, 0.3817, 0.5564]], "relaxed_in": "r²SCAN+rVV10", "starting_structure": "a measured one from the Crystallography Open Database"}, "notes_on_the_results": {"notes": ["Band gap by G₀W₀: 3.62 eV, direct, at Γ. Other k-points, in another valley or along a flat band, lie so near an edge in energy that whether the gap is direct is too close to tell. Taken at face value, the conduction band is 0.04 eV higher at the zone-boundary point k = (0, 1, 0) than at Γ. In r²SCAN+rVV10 the conduction-band bottom is at the zone-boundary point k = (0, 1, 0), where G₀W₀'s band is too near its own bottom to tell which is lower. Here k is in the reciprocal axes of the conventional cell.", "In PBE, G₀W₀'s two edge states lie 2.19 eV apart. With bare exact exchange in place of PBE's exchange and correlation they would lie 8.9 eV apart, so screening takes back 5.3 eV. The quasiparticles' weights Z are 0.77 at the top and 0.80 at the bottom.", "Convergence: 24 k-points, with the screening and the empty bands cut off at 100 eV, give an unconverged 3.41 eV. Extrapolating the mesh, from 10 and 24 points, changes that by +0.02 eV. Extrapolating the basis, by runs with harder PAW files and cutoffs of up to 260 eV on a coarser mesh, and by a remainder that is fitted to higher cutoffs in small cells, changes it by +0.19 eV. The numerical error is about ±0.06 eV, mostly from the basis."], "on_the_method": {"caveats": ["The numerical error is about ±0.06 eV, mostly from the basis."], "uncertainty_of_the_calculation": {"band gap": "0.06 eV"}}}, "run_times": {"this_calculation": ["G₀W₀@PBE quasiparticle energies with their ground state, 3 runs (12 atoms): from 3.3 min (4 k-points, 873 bands, 100 eV screening cutoff) to 11 min (10 k-points, 873 bands, 100 eV screening cutoff) on 4 vCPUs (Intel Xeon), summing to 20 min.", "G₀W₀@PBE quasiparticle energies with their ground state, 2 runs (12 atoms): 4.6 min (4 k-points, 1,768 bands, 165 eV screening cutoff) and 13 min (24 k-points, 873 bands, 100 eV screening cutoff) on 16 vCPUs.", "G₀W₀@PBE quasiparticle energies with their ground state (12 atoms, 4 k-points, 3,412 bands, 260 eV screening cutoff): 15 min on 60 vCPUs (AMD EPYC).", "r²SCAN+rVV10 single point with band energies (12 atoms, 48 k-points, bands at 10 k-points): 13 s on 4 vCPUs (Intel Xeon).", "Together these used 21 vCPU-hours."]}}